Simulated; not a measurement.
{"formula": "NiGa2MoO6", "space_group": "C2/c", "property": "electric field gradients and quadrupole couplings", "method": {"name": "r²SCAN+U (U = 2.4 eV on Ni and 2.7 eV on Mo)", "program": "our DFT code", "known_error": "In our tests on 74 crystals, none a known magnet or with a U, 83 quadrupole couplings lay typically 10% from the measured ones, but small ones can be far off, and in four salts with nearly degenerate d orbitals Fe's Mössbauer splittings were mostly 1.6 to 3 times too large."}, "notes": ["The gradients are for atoms at rest. Vzz is the tensor's principal value of largest size. A coupling is the size of eQVzz/h, for the isotope's tabulated quadrupole moment Q (Stone, IAEA, INDC(NDS)-0833, 2021). A site's number counts its element's sites in the structure's order.", "The gradient at Ni is less sure than the known error says. In our repeats of gradients over 0.3 × 10²¹ V/m² that passed our other checks, our DFT code's and VASP's sizes differed by over a quarter at 17 of 48 sites of Ni and 12 of 44 of Ir, against 4% of all others.", "The remaining notes are on the crystal's structure and ground state.", "The gap in r²SCAN+U may be too narrow, but a U on Mo or W can also open a gap in a crystal that is really a metal.", "r²SCAN+U can choose the wrong magnetic order, or give one to a crystal that really has none."], "caution": "Some of these results are doubtful; see the notes after them.", "values": {"sites": {"Ni": {"Vzz_1e21_V_per_m2": 0.58, "asymmetry": 0.81, "isotope": "61Ni", "quadrupole_coupling_size_MHz": 2.26, "highest_NQR_line_MHz": 1.25}, "Ga": {"Vzz_1e21_V_per_m2": -4.32, "asymmetry": 0.35, "isotope": "69Ga", "quadrupole_coupling_size_MHz": 17.9, "highest_NQR_line_MHz": 9.12}, "Mo": {"Vzz_1e21_V_per_m2": 14.5, "asymmetry": 0.47, "isotope": "95Mo", "quadrupole_coupling_size_MHz": 7.71, "highest_NQR_line_MHz": 2.23}, "O1": {"Vzz_1e21_V_per_m2": 5.98, "asymmetry": 0.96, "isotope": "17O", "quadrupole_coupling_size_MHz": 3.7, "highest_NQR_line_MHz": 0.986}, "O2": {"Vzz_1e21_V_per_m2": 5.04, "asymmetry": 0.55, "isotope": "17O", "quadrupole_coupling_size_MHz": 3.12, "highest_NQR_line_MHz": 0.89}, "O3": {"Vzz_1e21_V_per_m2": -9.12, "asymmetry": 0.22, "isotope": "17O", "quadrupole_coupling_size_MHz": 5.65, "highest_NQR_line_MHz": 1.68}}}, "structure": {"cell": {"a": 9.694, "b": 8.983, "c": 5.239, "beta": 100.25}, "sites": [["Ni", "4e", 0, 0.0857, 0.25], ["Ga", "8f", 0.1931, 0.4062, 0.3062], ["Mo", "4e", 0, 0.7346, 0.25], ["O", "8f", 0.1101, 0.2534, 0.1059], ["O", "8f", 0.1136, 0.0927, 0.6258], ["O", "8f", 0.1353, 0.4196, 0.6254]], "relaxed_in": "r²SCAN+U (U = 2.4 eV on Ni and 2.7 eV on Mo)", "starting_structure": "a calculated one from the Alexandria database"}, "ground_state": {"method": "r²SCAN+U", "program": "our DFT code", "energy_above_hull_meV_per_atom": 62, "magnetic_order": "antiferromagnetic", "kind_of_order_is_decided_in_this_method": false}, "notes_on_the_results": {"notes": ["By Löwdin's projections, Ga's p orbital along the axis of Vzz holds 0.44 electrons, and the two across it 0.42 each on average. These counts move charge from anions to cations, so they compare only between sites with like neighbours, and to about 0.03 electron. In our tests an imbalance of under 0.2 electron followed the gradient poorly.", "The gradients are those of the magnetic state, whose order, uneven filling of the orbitals or slight distortion can give a site a gradient or an asymmetry that the structure's symmetry forbids. Where it makes a site's atoms differ, the largest is given. Vzz runs from −4.32 to −4.01 at Ga and from +5.56 to +5.98 at O1. An NQR line leaves out the hyperfine field of that order, which would split it.", "Where the asymmetry is near 1, Vzz's sign and axis say little.", "The remaining notes are on the crystal's structure and ground state.", "The magnetic order is undecided, since the lowest states are too close to rank with confidence.", "In rougher runs, whose k-points may differ, another magnetic order lies only 0.7 meV per Ni or Mo atom above the one that is given, and has a gap in r²SCAN+U that is about 0.3 eV narrower.", "In its magnetic order, a distortion strains the crystal by up to 0.3% and shifts atoms by up to 0.01 Å, which is averaged out in the structure that is given.", "The electrons with a U may settle in several states, and this is the lowest that a search found in this cell."]}, "run_times": {"this_property": ["Our DFT code, r²SCAN+U single point with electric field gradients (40 atoms, 128 k-points, spin-polarised): 80 s on 16 vCPUs (AMD EPYC).", "Our DFT code, r²SCAN+U single point (40 atoms, 128 k-points, spin-polarised): 2.0 min on 16 vCPUs (AMD EPYC).", "Together these used 54 vCPU-minutes."]}}